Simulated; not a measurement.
{"formula": "Ra2Cu(PO4)2", "space_group": "C2/m", "property": "electric field gradients and quadrupole couplings", "method": {"name": "r²SCAN+U (U = 3 eV on Cu)", "program": "dft", "known_error": "In our tests on 74 crystals, none a known magnet or with a U, 83 quadrupole couplings lay typically 10% from the measured ones, but small ones can be far off, and in four salts with nearly degenerate d orbitals Fe's Mössbauer splittings were mostly 1.6 to 3 times too large."}, "notes": ["The gradients are for atoms at rest. Vzz is the tensor's principal value of largest size. A coupling is the size of eQVzz/h, for the isotope's tabulated quadrupole moment Q (Stone, IAEA, INDC(NDS)-0833, 2021). A site's number counts its element's sites in the structure's order.", "We haven't compared a gradient at Ra with measurement, so the known error doesn't cover it.", "The gradients are those of the magnetic state, whose order, uneven filling of the orbitals or slight distortion can give a site a gradient or an asymmetry that the structure's symmetry forbids. Where it makes a site's atoms differ, the largest is given. An NQR line leaves out the hyperfine field of that order, which would split it.", "The values leave out spin–orbit coupling.", "The remaining notes are on the crystal's structure and ground state.", "Nearly all the compounds of Ra from which the hull is built are copies of like elements' compounds, so a missing competing phase is likelier than usual.", "In our tests on ten oxides and oxychlorides of divalent Cu, the gap in r²SCAN with a U missed measured ones by 0.4 eV on average, and was from 1.0 too narrow to 0.4 too wide.", "r²SCAN+U can choose the wrong magnetic order, or give one to a crystal that really has none."], "caution": "Some of these results are doubtful; see the notes after them.", "structure": {"cell": {"a": 12.573, "b": 5.175, "c": 7.048, "beta": 105.47}, "sites": [["Ra", "4i", 0.3255, 0, 0.2851], ["Cu", "2a", 0, 0, 0], ["P", "4i", 0.3716, 0, 0.8013], ["O", "4i", 0.253, 0, 0.6653], ["O", "4i", 0.4548, 0, 0.6801], ["O", "8j", 0.1176, 0.2568, 0.0634]], "relaxed_in": "r²SCAN+U (U = 3 eV on Cu)", "starting_structure": "a guess, made by putting other elements into another crystal's structure, with its cell estimated from like compounds, by learned potentials and a fit to DFT's volumes"}, "values": {"sites": {"Ra": {"Vzz_1e21_V_per_m2": -11.7, "asymmetry": 0.52}, "Cu": {"Vzz_1e21_V_per_m2": -8.77, "asymmetry": 0.03, "Vzz_axis": "along c", "isotope": "63Cu", "quadrupole_coupling_size_MHz": 46.7, "highest_NQR_line_MHz": 23.3}, "P": {"Vzz_1e21_V_per_m2": -1.81, "asymmetry": 0.83}, "O1": {"Vzz_1e21_V_per_m2": 7.72, "asymmetry": 0.03, "isotope": "17O", "quadrupole_coupling_size_MHz": 4.78, "highest_NQR_line_MHz": 1.43}, "O2": {"Vzz_1e21_V_per_m2": 7.67, "asymmetry": 0.15, "isotope": "17O", "quadrupole_coupling_size_MHz": 4.75, "highest_NQR_line_MHz": 1.42}, "O3": {"Vzz_1e21_V_per_m2": 9.19, "asymmetry": 0.56, "isotope": "17O", "quadrupole_coupling_size_MHz": 5.69, "highest_NQR_line_MHz": 1.62}}}, "ground_state": {"method": "r²SCAN+U", "program": "dft", "energy_above_hull_meV_per_atom": 0, "magnetic_order": "antiferromagnetic"}, "notes_on_the_results": {"notes": ["By Löwdin's projections, Cu's d orbitals hold 9.25 electrons, and dxy + dx²−y² − (dxz + dyz)/2 − dz² is −0.65, with z along the axis of Vzz. These counts move charge from anions to cations, so they compare only between sites with like neighbours, and to about 0.03 electron. A positive imbalance makes Vzz more positive, but uneven p orbitals, which aren't counted, often outweigh it.", "Where the asymmetry is near 1, Vzz's sign and axis say little.", "The remaining notes are on the crystal's structure and ground state.", "The electrons with a U may settle in several states, and this is the lowest that a search found in this cell."]}, "run_times": {"this_property": ["r²SCAN+U single point with electric field gradients (26 atoms, 96 k-points, spin-polarised): 49 s on 16 vCPUs (Intel Xeon).", "r²SCAN+U single point (26 atoms, 96 k-points, spin-polarised): 76 s on 16 vCPUs (Intel Xeon).", "Together these used 33 vCPU-minutes."]}}